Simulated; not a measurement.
{"case": "F as an interstitial at the interface of TiGe₂(010) on Ge(001)", "method": "The results below are calculated by density functional theory, and not measured. Each follows the name of its functional. The learned potential PET-MAD relaxed 336 starting structures. From its lowest, the roomiest holes and displacements of the best, r²SCAN in our DFT code (PAW, 500 eV, Gaussian smearing of 0.1 eV) relaxed 31 to 0.02 eV/Å on a shifted 3×3 k-mesh, and gave the listed sites' values on 5×5. The slab has a dipole correction. Its two ends are held, at the distance that PET-MAD's relaxation or else the clean cell gave, unless r²SCAN's stress across it was over 0.3 GPa and so reset that. HSE06, also in our DFT code, ran on the whole cell at r²SCAN's structures. Its value is its difference from r²SCAN on 2×2, added to r²SCAN's. Taking that on 2×2 with another shift instead moves the energies and shifts that are given by up to 0.03 eV. For 4 of HSE06's sites our DFT code warned that a state with a gap or unpaired electrons might lie lower, which wasn't pursued. Band edges are the bulk crystal's in the same functional, placed in the cell by the potential at its atoms. A site has spin only where a moment is given. Nothing has spin–orbit coupling.", "check_against_measurements": "This method failed its check against measurements: r²SCAN missed 14 segregation and partition energies at silicides and germanides by 0.46 eV (root mean square), against 0.28 eV for guessing zero, though nearly all of those rest on one study each and about half weren't at equilibrium. Its shifts at the lowest site missed 22 measured changes in the effective barrier, mostly at unknown densities of dopant, by 0.26 eV, against 0.29 eV for guessing no change, and had the right sign for only 11 of the 15 that were 0.1 eV or more. No measurement tested the segregation energy from the semiconductor's interior, which site is lowest, the barriers themselves, or any value in HSE06 or at the lower density.", "numerical_checks": "In 24 cases at contacts, r²SCAN single points in VASP came within 0.08 eV of our DFT code's for one segregation energy each and any shift, and a finer k-mesh moved those by up to 0.04 eV. A longer search found no lower site for that energy but for a form of Se in Si that only a dense sheet can take. A slab thinner by a fifth moved four dopants' energies at one contact by up to 0.07 eV from the semiconductor's interior and 0.13 eV from the metal's.", "limits": "This is one ordered interface at 0 K, with one dopant atom in each cell. It has no steps, dislocations, vacancies, clusters or second phases, which can dominate a real sample, and nothing tests whether so much of the dopant would dissolve.", "interface": "Calculated figures here are r²SCAN's, unless another method is named. TiGe₂ (C54, space group Fddd, with a = 8.62, b = 5.04 and c = 8.75 Å before straining) is laid with its (010) face on Ge(001), and its [1 0 0] direction along the semiconductor's [3 1 0]. The semiconductor has r²SCAN's own lattice, and the contact is strained to fit it, by +4.1% along that direction and +2.6% across it. That leaves it under a mean tension of 5.4 GPa, which a relaxed film lacks. That stress lowers a dopant's energy inside the contact by about 0.17 eV for each 5 Å³ that it adds, and does the opposite for one that shrinks the crystal. This orientation was picked because it fits a small cell, and needn't be the one in which a real film grows. The Ge ends in a plane of 5 Ge, with 1 bond between those atoms. The next plane has 2 Ge and 1 Ti, and the one over it 3 Ge and 2 Ti. At the interface, 3 Ge and 1 Ti lie off the contact's own sites, and are counted with it. The bonds from the semiconductor to the contact, up to 1.2 times the sum of the covalent radii, are 10 Ge–Ti of 2.63 to 3.35 Å and 5 Ge–Ge of 2.53 to 2.79 Å. The slab has 30 Å of the semiconductor under 16 Å of the contact. The contact's far face is held on the strained crystal's sites, and is covered by 2 hydrogen atoms, since it turned magnetic when bare. The clean slab is calculated without spin, though r²SCAN would give that face moments of up to 0.3 μB an atom. Hydrogen closes every bond of the semiconductor's far face. The learned potential PET-MAD searched over where each crystal ends and how the two lie, with single atoms of Ti and Ge added or removed, and r²SCAN relaxed 10 of its lowest structures. The lowest of those was taken. Short anneals with that potential then found no lower arrangement of the same atoms. The search may have missed a lower structure, and kept only abrupt ones, so any mixing or further reaction of the two crystals is left out. The structure wasn't compared with a measured one.", "definitions": "The segregation energy is that of the cell with F on the lowest site found at the interface, less that with it on the lowest found in one side's interior, both as an interstitial. It is negative where the dopant prefers the interface, which reaches from about 2.6 Å under the boundary to 3.3 Å over it. The boundary is the height at which Ge, below, meets TiGe₂. The energies in sites count from that lowest site at the interface. Every cell is neutral and has one dopant, so in an interior too the dopants form a sheet. Its carriers can pass to the other side, 1 to 2 nm away, so that reference isn't a bulk crystal's at a set Fermi level. The shift is the doped cell's barrier for electrons less the clean cell's, from the electrostatic potential at the deep atoms of each side, so that it includes any band bending in the first 1 to 2 nm. The barrier for holes changes by as much the other way. A barrier lies between the Fermi level and a band edge of bulk Ge, and is negative where the Fermi level is in that band. F was also tried in place of Ge or Ti, with DFT only where the potential put that near the lowest. Sites that replace different atoms are compared at the chemical potentials that the crystals Ge and TiGe₂ set.", "warnings": ["In r²SCAN the fit leaves TiGe₂ under a mean tension of 5.4 GPa, which can move a misfitting dopant's energy there by tenths of an eV from a relaxed film's.", "There is no value at a lower density, so how far the results are from a lone dopant's is untested.", "Some of these results are doubtful; see the notes after them."], "dopant_density_in_1e14_per_cm2": 1.24, "segregation_energy_eV": {"from the interior of Ge": {"r2SCAN": -1.59, "HSE06": -1.61}, "from the interior of TiGe₂": {"r2SCAN": -1.35, "HSE06": -1.59}}, "electron_barrier_shift_eV": {"r2SCAN": 0.03, "HSE06": 0.03}, "lowest_site_at_the_interface": {"relaxed_in": "r2SCAN", "place": "the interface", "sort": "as an interstitial", "height_over_the_boundary_A": 1.1, "neighbours": "2 Ti at 2.06 to 2.07 Å", "largest_move_of_another_atom_A": 0.8}, "partition_energy_eV": {"inside TiGe₂ less inside Ge": {"r2SCAN": -0.24, "HSE06": -0.02}}, "barriers_eV": {"r2SCAN": {"clean": {"for electrons": 0.32, "for holes": 0.03}, "doped": {"for electrons": 0.35, "for holes": 0.0}}, "HSE06": {"clean": {"for electrons": 0.59, "for holes": 0.16}, "doped": {"for electrons": 0.62, "for holes": 0.13}}}, "over_all_sorts_of_site_in_r2SCAN": {"lowest_sort": {"at the interface": "in place of Ge", "inside Ge": "as an interstitial", "inside TiGe₂": "in place of Ge"}, "segregation_energy_eV": {"from the interior of Ge": -2.18, "from the interior of TiGe₂": -1.77}, "electron_barrier_shift_eV": -0.03}, "sites": [{"relaxed_in": "r2SCAN", "place": "the interior of Ge", "sort": "as an interstitial", "height_over_the_boundary_A": -16.1, "neighbours": "10 Ge at 2.42 to 2.88 Å", "counts_as_the_interface": false, "energy_eV": {"r2SCAN": 1.6}, "raises_the_upper_ends_levels_against_the_lowers_by_eV": {"r2SCAN": -0.26}}, {"relaxed_in": "r2SCAN", "place": "the interior of Ge", "sort": "as an interstitial", "height_over_the_boundary_A": -14.7, "neighbours": "10 Ge at 2.42 to 2.88 Å", "counts_as_the_interface": false, "energy_eV": {"r2SCAN": 1.59, "HSE06": 1.61}, "raises_the_upper_ends_levels_against_the_lowers_by_eV": {"r2SCAN": -0.23}}, {"relaxed_in": "r2SCAN", "place": "the interface", "sort": "as an interstitial", "height_over_the_boundary_A": -1.1, "neighbours": "1 Ti at 1.87 Å", "counts_as_the_interface": true, "energy_eV": {"r2SCAN": 0.08}, "electron_barrier_shift_eV": {"r2SCAN": 0.09}}, {"relaxed_in": "r2SCAN", "place": "the interface", "sort": "as an interstitial", "height_over_the_boundary_A": -0.2, "neighbours": "1 Ge at 1.91 Å and 1 Ti at 1.97 Å", "largest_move_of_another_atom_A": 0.9, "counts_as_the_interface": true, "energy_eV": {"r2SCAN": 0.03, "HSE06": -0.01}, "electron_barrier_shift_eV": {"r2SCAN": -0.05, "HSE06": -0.07}}, {"relaxed_in": "r2SCAN", "place": "the first atomic layer of TiGe₂", "sort": "in place of Ge", "height_over_the_boundary_A": 0.7, "neighbours": "3 Ti at 1.99 to 2.26 Å", "replaces_atom": 151, "moved_off_that_site_A": 0.9, "counts_as_the_interface": true, "energy_eV": {"r2SCAN": -0.59, "HSE06": -0.56}, "electron_barrier_shift_eV": {"r2SCAN": -0.03, "HSE06": -0.05}}, {"relaxed_in": "r2SCAN", "place": "the interface", "sort": "as an interstitial", "height_over_the_boundary_A": 0.9, "neighbours": "2 Ti at 2.04 to 2.08 Å", "counts_as_the_interface": true, "energy_eV": {"r2SCAN": 0.03}, "electron_barrier_shift_eV": {"r2SCAN": 0.04}}, {"relaxed_in": "r2SCAN", "place": "the interface", "sort": "as an interstitial", "height_over_the_boundary_A": 1.1, "neighbours": "2 Ti at 2.06 to 2.07 Å", "largest_move_of_another_atom_A": 0.8, "counts_as_the_interface": true, "energy_eV": {"r2SCAN": 0.0, "HSE06": 0.0}, "electron_barrier_shift_eV": {"r2SCAN": 0.03, "HSE06": 0.03}}, {"relaxed_in": "r2SCAN", "place": "the interior of TiGe₂", "sort": "as an interstitial", "height_over_the_boundary_A": 6.3, "neighbours": "2 Ti at 1.97 to 2.06 Å", "largest_move_of_another_atom_A": 1.2, "counts_as_the_interface": false, "energy_eV": {"r2SCAN": 1.35, "HSE06": 1.59}}, {"relaxed_in": "r2SCAN", "place": "the interior of TiGe₂", "sort": "in place of Ge", "height_over_the_boundary_A": 9.6, "neighbours": "2 Ti at 2.01 to 2.08 Å", "replaces_atom": 183, "moved_off_that_site_A": 0.9, "counts_as_the_interface": false, "energy_eV": {"r2SCAN": 1.19}}], "change_in_an_electrons_potential_energy": {"about": "In r²SCAN, with the dopant on that lowest site: the median over the other atoms in slices of 4 Å, against the deep atoms of Ge.", "height_over_the_boundary_A": [-30, -26, -22, -18, -14, -10, -6, -2, 2, 6, 10, 14, 16], "eV": [0.0, 0.0, 0.0, 0.0, 0.0, 0.0, 0.01, 0.0, -0.04, -0.03, -0.03, -0.03, -0.03]}, "structures": {"about": "Cartesian positions in Å, both relaxed in r²SCAN. The doped one has the lowest site at the interface, and began from PET-MAD's relaxed structure. Atoms count from 1.", "cell": [[4.013, 8.0261, 0.0], [-8.0261, 4.013, 0.0], [0.0, 0.0, 62.6344]], "boundary_z": 38.1, "held_atoms": [1, 2, 8, 9, 15, 16, 22, 23, 29, 30, 36, 37, 38, 39, 40, 41, 42, 43, 44, 45, 169, 172, 173, 174, 175, 176, 193, 196, 197, 198, 199, 200, 201, 202], "clean": ["Ge -4.317 3.997 7.883", "Ge -3.966 6.003 9.213", "Ge -1.964 1.995 10.626", "Ge -2.014 4.001 12.040", "Ge 4.006 8.014 13.456", "Ge -0.001 1.995 14.873", "Ge -2.007 10.021 16.292", "Ge -4.317 8.010 7.883", "Ge -3.966 10.017 9.213", "Ge -1.964 6.008 10.626", "Ge -2.014 8.014 12.040", "Ge -0.007 4.001 13.456", "Ge -0.001 6.008 14.874", "Ge -6.020 6.008 16.291", "Ge 3.709 8.010 7.883", "Ge 0.047 1.990 9.213", "Ge -1.964 10.021 10.626", "Ge -6.027 4.001 12.040", "Ge -0.007 8.014 13.456", "Ge -0.001 10.021 14.874", "Ge 2.006 6.008 16.291", "Ge -0.304 3.997 7.883", "Ge 0.047 6.003 9.213", "Ge -5.977 6.008 10.626", "Ge 1.999 4.001 12.040", "Ge -4.020 4.001 13.456", "Ge -4.014 6.008 14.874", "Ge -2.007 1.995 16.292", "Ge -0.304 8.010 7.883", "Ge -3.966 1.990 9.213", "Ge 2.049 6.008 10.626", "Ge 1.999 8.014 12.040", "Ge -4.020 8.014 13.456", "Ge -4.014 10.021 14.874", "Ge -2.007 6.008 16.291", "H -5.823 3.997 7.619", "H -3.665 3.997 6.500", "H -3.666 8.010 6.500", "H -5.823 8.010 7.619", "H 2.203 8.009 7.619", "H -7.678 3.997 6.500", "H 0.348 3.996 6.500", "H -1.811 3.996 7.618", "H -1.810 8.010 7.618", "H 0.349 8.010 6.500", "Ge -6.020 4.001 17.710", "Ge 0.000 8.014 19.128", "Ge 0.000 10.021 20.545", "Ge 2.007 6.007 21.965", "Ge 2.007 8.015 23.382", "Ge -4.010 8.015 24.800", "Ge -4.016 10.021 26.219", "Ge -2.008 6.006 27.638", "Ge -2.018 8.019 29.048", "Ge 0.001 4.002 30.498", "Ge -6.020 8.014 17.710", "Ge -4.013 4.002 19.128", "Ge -4.013 6.008 20.547", "Ge -2.007 1.995 21.964", "Ge -2.006 4.001 23.383", "Ge -4.014 12.027 24.801", "Ge 0.003 1.993 26.221", "Ge -2.008 10.024 27.632", "Ge -6.008 4.004 29.050", "Ge -0.017 8.014 30.459", "Ge 2.006 8.014 17.710", "Ge -4.014 8.014 19.128", "Ge -4.013 10.020 20.546", "Ge -2.005 6.008 21.965", "Ge -2.003 8.015 23.383", "Ge 0.000 4.000 24.803", "Ge 0.001 6.005 26.223", "Ge -6.013 6.011 27.638", "Ge -6.019 8.008 29.071", "Ge -4.001 3.992 30.476", "Ge -2.007 4.001 17.709", "Ge -4.013 12.027 19.128", "Ge 0.000 1.995 20.546", "Ge -2.005 10.020 21.964", "Ge -6.020 4.000 23.383", "Ge 0.003 8.013 24.804", "Ge 0.003 10.022 26.220", "Ge 2.006 6.001 27.644", "Ge 2.003 8.010 29.054", "Ge -4.011 8.012 30.490", "Ge -2.007 8.014 17.710", "Ge 0.000 4.001 19.128", "Ge 0.001 6.008 20.546", "Ge -6.020 6.007 21.965", "Ge -6.019 8.014 23.384", "Ge -4.013 4.001 24.800", "Ge -4.011 6.009 26.216", "Ge -2.003 1.994 27.640", "Ge -1.997 4.001 29.061", "Ge -4.005 12.033 30.455", "Ge -0.012 6.030 31.899", "Ge -6.019 6.008 33.293", "Ge 2.021 4.071 34.597", "Ge -4.032 3.972 36.150", "Ge -4.679 6.112 37.391", "Ge -0.001 10.005 31.891", "Ge 2.011 6.103 33.287", "Ge 2.022 8.025 34.861", "Ge -4.071 8.090 36.052", "Ge -3.947 9.937 37.687", "Ge -3.998 5.991 31.902", "Ge -2.025 1.942 33.332", "Ge -1.991 3.926 34.753", "Ge -7.962 3.998 36.287", "Ge 0.751 2.034 37.564", "Ge -4.007 10.044 31.882", "Ge -2.000 5.974 33.351", "Ge -2.002 8.006 34.742", "Ge 0.090 3.965 36.077", "Ge -0.496 5.888 37.532", "Ge -0.013 1.975 31.902", "Ge -2.004 10.008 33.308", "Ge -6.051 3.995 34.725", "Ge -0.050 8.008 36.244", "Ge -0.344 10.064 37.753", "Ti -0.014 3.881 39.415", "Ti -3.162 2.598 40.757", "Ge -3.361 7.160 39.473", "Ge -5.125 4.193 39.696", "Ge -3.938 11.233 40.814", "Ge -6.399 6.238 40.622", "Ti 1.880 7.693 42.160", "Ti -1.082 6.689 43.173", "Ge -5.523 3.022 42.038", "Ge -2.810 8.366 42.038", "Ge -5.832 7.307 43.230", "Ge -4.474 9.988 43.286", "Ti -0.130 3.659 44.441", "Ge -3.470 6.980 44.469", "Ge -4.815 4.372 44.485", "Ti -2.197 9.710 39.639", "Ti -5.111 8.637 40.775", "Ge 2.001 8.142 39.625", "Ge 1.743 5.841 38.697", "Ge -1.727 5.338 40.879", "Ge -0.437 8.145 40.802", "Ti -4.151 5.683 41.913", "Ti -7.201 4.676 43.215", "Ge 0.620 5.046 41.954", "Ge -0.767 2.286 41.853", "Ge 0.185 9.393 43.241", "Ge -2.478 3.963 43.213", "Ti -2.136 9.692 44.517", "Ge -1.471 0.998 44.505", "Ge 1.209 6.349 44.527", "Ge -1.886 2.265 38.481", "Ti -2.751 4.735 38.621", "Ti -3.149 2.679 45.737", "Ge -3.812 11.367 45.736", "Ge -6.510 6.018 45.738", "Ti 1.873 7.686 46.969", "Ti -1.136 6.676 48.206", "Ge -5.481 3.017 46.973", "Ge -2.818 8.325 46.977", "Ge -5.819 7.342 48.217", "Ge -4.470 10.018 48.205", "Ti -0.133 3.666 49.464", "Ti -3.140 2.665 50.707", "Ge -3.474 6.982 49.465", "Ge -4.813 4.366 49.461", "Ge -3.784 11.350 50.739", "Ge -6.511 6.014 50.738", "Ti 1.876 7.683 51.925", "Ti -1.133 6.675 53.171", "Ge -5.412 3.094 51.994", "Ge -2.873 8.256 52.000", "Ge -5.812 7.353 53.171", "Ge -4.481 10.014 53.172", "Ti -0.128 3.669 54.413", "Ge -3.476 7.004 54.413", "Ge -4.807 4.343 54.413", "Ti -5.145 8.658 45.739", "Ge -1.781 5.321 45.715", "Ge -0.474 8.031 45.747", "Ti -4.140 5.678 46.951", "Ti -7.155 4.675 48.215", "Ge 0.546 5.006 46.987", "Ge -0.812 2.326 46.987", "Ge 0.191 9.363 48.213", "Ge -2.468 4.010 48.212", "Ti -2.142 9.683 49.463", "Ti -5.145 8.686 50.708", "Ge -1.475 0.959 49.459", "Ge 1.210 6.379 49.458", "Ge -1.776 5.330 50.738", "Ge -0.495 8.020 50.738", "Ti -4.143 5.674 51.929", "Ti -7.153 4.669 53.171", "Ge 0.606 5.098 51.992", "Ge -0.866 2.237 51.996", "Ge 0.208 9.360 53.171", "Ge -2.475 3.995 53.172", "Ti -2.135 9.689 54.413", "Ge -1.470 0.984 54.413", "Ge 1.213 6.350 54.413", "H -0.134 3.675 56.134", "H -2.142 9.676 56.134"], "doped": ["Ge -4.317 3.997 7.587", "Ge -3.966 6.003 8.917", "Ge -1.963 1.998 10.332", "Ge -2.012 4.007 11.747", "Ge 4.007 8.026 13.165", "Ge 0.002 2.008 14.584", "Ge -2.004 10.040 16.004", "Ge -4.317 8.010 7.587", "Ge -3.966 10.017 8.917", "Ge -1.963 6.011 10.331", "Ge -2.012 8.020 11.747", "Ge -0.005 4.013 13.165", "Ge 0.002 6.021 14.585", "Ge -6.018 6.027 16.004", "Ge 3.709 8.010 7.587", "Ge 0.047 1.990 8.917", "Ge -1.963 10.024 10.332", "Ge -6.025 4.007 11.747", "Ge -0.006 8.026 13.165", "Ge 0.002 10.034 14.585", "Ge 2.009 6.027 16.004", "Ge -0.304 3.997 7.586", "Ge 0.047 6.003 8.916", "Ge -5.976 6.011 10.332", "Ge 2.001 4.007 11.747", "Ge -4.018 4.013 13.165", "Ge -4.011 6.021 14.585", "Ge -2.004 2.014 16.004", "Ge -0.304 8.010 7.586", "Ge -3.966 1.990 8.917", "Ge 2.049 6.011 10.331", "Ge 2.001 8.020 11.747", "Ge -4.019 8.026 13.165", "Ge -4.011 10.034 14.585", "Ge -2.004 6.028 16.004", "H -5.823 3.997 7.322", "H -3.665 3.997 6.204", "H -3.666 8.010 6.204", "H -5.823 8.010 7.323", "H 2.203 8.009 7.323", "H -7.678 3.997 6.204", "H 0.348 3.996 6.204", "H -1.811 3.996 7.322", "H -1.810 8.010 7.322", "H 0.349 8.010 6.204", "Ge -6.017 4.023 17.424", "Ge 0.003 8.042 18.844", "Ge 0.005 10.051 20.264", "Ge 2.011 6.043 21.686", "Ge 2.012 8.052 23.106", "Ge -4.006 8.059 24.525", "Ge -4.010 10.067 25.946", "Ge -2.002 6.056 27.368", "Ge -2.007 8.072 28.778", "Ge 0.012 4.061 30.232", "Ge -6.017 8.036 17.424", "Ge -4.010 4.029 18.844", "Ge -4.009 6.038 20.265", "Ge -2.002 2.030 21.685", "Ge -2.000 4.039 23.105", "Ge -4.008 12.071 24.526", "Ge 0.009 2.038 25.949", "Ge -2.001 10.076 27.361", "Ge -6.004 4.058 28.782", "Ge -0.011 8.067 30.201", "Ge 2.010 8.036 17.424", "Ge -4.010 8.042 18.844", "Ge -4.009 10.050 20.265", "Ge -2.001 6.044 21.686", "Ge -1.999 8.053 23.106", "Ge 0.006 4.043 24.528", "Ge 0.007 6.051 25.950", "Ge -6.007 6.063 27.367", "Ge -6.010 8.064 28.802", "Ge -3.997 4.046 30.207", "Ge -2.004 4.023 17.424", "Ge -4.010 12.055 18.845", "Ge 0.004 2.024 20.265", "Ge -2.001 10.056 21.684", "Ge -6.015 4.038 23.105", "Ge 0.007 8.057 24.529", "Ge 0.008 10.069 25.946", "Ge 2.012 6.054 27.374", "Ge 2.006 8.066 28.788", "Ge -3.997 8.076 30.220", "Ge -2.004 8.036 17.424", "Ge 0.003 4.029 18.844", "Ge 0.005 6.038 20.265", "Ge -6.016 6.043 21.685", "Ge -6.014 8.051 23.107", "Ge -4.008 4.045 24.524", "Ge -4.005 6.054 25.944", "Ge -1.998 2.045 27.369", "Ge -1.989 4.052 28.794", "Ge -4.002 12.100 30.190", "Ge 0.000 6.082 31.647", "Ge -5.990 6.084 33.020", "Ge 2.037 4.125 34.357", "Ge -4.028 4.041 35.976", "Ge -4.664 6.166 37.272", "Ge -0.002 10.062 31.631", "Ge 2.028 6.155 33.037", "Ge 2.031 8.101 34.587", "Ge -4.063 8.137 35.847", "Ge -3.814 10.079 37.376", "Ge -3.982 6.053 31.623", "Ge -2.024 2.020 33.072", "Ge -2.007 3.991 34.518", "Ge -7.916 4.121 35.984", "Ge 0.667 2.135 37.363", "Ge -4.001 10.113 31.615", "Ge -1.998 6.026 33.089", "Ge -2.034 8.066 34.461", "Ge 0.089 4.026 35.809", "Ge -0.504 5.951 37.248", "Ge -0.003 2.044 31.645", "Ge -2.008 10.086 33.052", "Ge -5.997 4.092 34.460", "Ge -0.078 8.097 35.940", "Ge -0.340 10.088 37.522", "Ti 0.014 3.780 39.519", "Ti -3.116 2.610 40.748", "Ge -3.321 7.226 39.431", "Ge -5.063 4.168 39.604", "Ge -4.015 11.106 40.729", "Ge -6.452 6.034 40.712", "Ti 1.866 7.667 42.126", "Ti -1.088 6.679 43.169", "Ge -5.529 3.005 41.951", "Ge -2.810 8.337 42.027", "Ge -5.824 7.275 43.249", "Ge -4.468 9.980 43.284", "Ti -0.135 3.640 44.443", "Ge -3.462 6.960 44.473", "Ge -4.828 4.347 44.461", "Ti -2.200 9.728 39.508", "Ti -5.149 8.514 40.859", "Ge 1.957 8.209 39.609", "Ge 1.800 6.437 37.904", "Ge -1.698 5.373 40.849", "Ge -0.456 8.162 40.740", "Ti -4.129 5.682 41.873", "Ti -7.211 4.620 43.185", "Ge 0.587 4.989 41.999", "Ge -0.777 2.265 41.874", "Ge 0.182 9.393 43.204", "Ge -2.486 3.955 43.201", "Ti -2.133 9.674 44.499", "Ge -1.483 0.976 44.482", "Ge 1.213 6.325 44.513", "Ge -1.924 2.357 38.392", "Ti -2.711 4.856 38.583", "Ti -3.149 2.667 45.719", "Ge -3.815 11.351 45.730", "Ge -6.515 5.993 45.736", "Ti 1.870 7.674 46.965", "Ti -1.136 6.666 48.198", "Ge -5.481 3.001 46.962", "Ge -2.814 8.315 46.966", "Ge -5.822 7.323 48.208", "Ge -4.475 10.002 48.199", "Ti -0.137 3.655 49.455", "Ti -3.143 2.656 50.704", "Ge -3.474 6.976 49.460", "Ge -4.818 4.353 49.454", "Ge -3.788 11.342 50.733", "Ge -6.512 6.012 50.733", "Ti 1.872 7.676 51.923", "Ti -1.133 6.675 53.171", "Ge -5.415 3.090 51.993", "Ge -2.875 8.251 51.997", "Ge -5.812 7.353 53.171", "Ge -4.481 10.014 53.172", "Ti -0.128 3.669 54.413", "Ge -3.476 7.004 54.413", "Ge -4.807 4.343 54.413", "Ti -5.149 8.639 45.733", "Ge -1.784 5.304 45.712", "Ge -0.469 8.019 45.730", "Ti -4.144 5.658 46.940", "Ti -7.162 4.656 48.210", "Ge 0.545 4.992 46.983", "Ge -0.822 2.307 46.977", "Ge 0.189 9.349 48.206", "Ge -2.474 4.000 48.207", "Ti -2.143 9.678 49.455", "Ti -5.148 8.679 50.703", "Ge -1.479 0.950 49.454", "Ge 1.208 6.365 49.452", "Ge -1.778 5.321 50.733", "Ge -0.496 8.017 50.735", "Ti -4.145 5.669 51.926", "Ti -7.153 4.669 53.171", "Ge 0.602 5.091 51.992", "Ge -0.866 2.235 51.993", "Ge 0.208 9.360 53.171", "Ge -2.475 3.995 53.172", "Ti -2.135 9.689 54.413", "Ge -1.470 0.984 54.413", "Ge 1.213 6.350 54.413", "H -0.134 3.675 56.134", "H -2.142 9.676 56.134", "F 1.819 4.711 39.109"]}, "notes_on_the_results": {"warnings": ["At the interface r²SCAN puts F 0.59 eV lower in place of Ge, so the main values aren't those of its lowest site.", "In r²SCAN the Fermi level of the clean and doped cells lies at or past a band edge of Ge. Carriers then limit the shift, which depends on the method's gap and the slab's thickness.", "Inside TiGe₂, r²SCAN puts F 0.16 eV lower in place of Ge, so the main value from there isn't counted from its lowest site."]}, "run_times": ["r²SCAN relaxation in our DFT code, 43 runs (202 to 203 atoms): 530 to 1,581 s each on 32 vCPUs (AMD EPYC).", "search of the dopant's sites with the learned potential PET-MAD (202 atoms): 1,108 s on 16 vCPUs (AMD EPYC).", "r²SCAN single point in our DFT code, 14 runs (2 to 203 atoms): 5 to 296 s each on 16 vCPUs (AMD EPYC).", "run in our DFT code that needed a larger machine, 2 runs (203 atoms): 1,232 to 2,188 s each on 60 vCPUs (Intel Xeon).", "r²SCAN relaxation in our DFT code, 2 runs (203 atoms): 1,188 to 1,539 s each on 60 vCPUs (Intel Xeon).", "r²SCAN single point in our DFT code, 10 runs (202 to 203 atoms): 367 to 918 s each on 32 vCPUs (AMD EPYC).", "r²SCAN single point in our DFT code (203 atoms): 5,551 s on 32 vCPUs (AMD EPYC).", "HSE06 single point in our DFT code, 12 runs (202 to 203 atoms): 440 to 741 s each on 60 vCPUs (AMD EPYC, Intel Xeon).", "HSE06 single point in our DFT code (2 atoms): 7 s on 16 vCPUs (AMD EPYC).", "r²SCAN band edges of a bulk crystal in our DFT code, 2 runs (2 atoms): 6 to 7 s each on 16 vCPUs (AMD EPYC).", "HSE06 band edges of a bulk crystal in our DFT code (2 atoms): 9 s on 16 vCPUs (AMD EPYC)."]}